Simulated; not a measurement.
{"material": "amorphous Si₄O₅N₂", "defect": "interstitial H", "method": "These results are calculated by density functional theory, in the hybrid HSE06 unless a key names another functional. The film is modelled by 6 periodic cells, with no surface, which were chosen from 32 for a low energy, a wide gap and few dangling bonds. First learned NEP potentials quenched them from the melt at about 4 K/ps and a chosen density, with springs against gas molecules, and the learned PET-MAD-S 1.6 annealed those. r²SCAN then aged each by keeping whichever of over 100 local disturbances lowered it, and r²SCAN+rVV10 relaxed it to zero stress. Plain r²SCAN then relaxed its atoms once more. Each site is a random hollow of a cell. The film only relaxes about the defect, and isn't melted or annealed with it, so an impurity that was there during growth may be bonded otherwise. The search can move the defect by a bond or more, and to another place at each charge. Our plane-wave PAW DFT code relaxed each charge at fixed volume and spin, first in r²SCAN (500 eV) from distorted starts and from the neighbouring charges' structures, and then in HSE06 (450 eV) from the best of those, at the k-point (¼, ¼, ¼), with Γ too for the band edges. Spin–orbit coupling and zero-point motion are left out. Charged cells have Kumagai and Oba's correction, and vertical levels that of Gake et al., both in our own code, with the film's dielectric constants from perturbation theory in r²SCAN, at Γ in one to three of its cells.", "known_error": "In our tests, mostly on vacancies, H and main-group guests in oxides and nitrides, a site's thermodynamic level in HSE06 moved by 0.05 eV in VASP at the same structures (root mean square), by 0.2 in a cell four times as large, and by 0.2 with 60% more starts, which moved a mean of six sites by 0.1. Most hardly moved, and a few by 1 eV or more. Those starts moved HSE06's vertical levels by 0.4 eV, and formation energies in both HSE06 and r²SCAN by 0.2, apart from two sites in Si₃N₄. Where we compared them, HSE06's gaps of such cells lay from about 1.5 eV under measured ones (SiO₂ and AlN) to about 1 over (Nb₂O₅), so whether a level near an edge is in a real film's gap isn't settled.", "check_against_measurements": "We found no measured level of an identified defect in an amorphous nitride. In HSE06, eleven vertical levels in amorphous oxides were 0.9 eV from measured absorption, photoemission and detrapping energies (root mean square), which misses our bar of 0.6, though an absorption also has the attraction that these leave out. The error in a change was 1.2 eV, against 2.1 for predicting none. HSE06's thermodynamic levels in two silicate glasses failed against redox potentials in melts: under 80% of pairs were in order, and changes were worse than predicting none. A melt compensates each charge and these cells don't, and the errors follow the defect's charge, by about 1 eV for each unit.", "warnings": ["Some of these results are doubtful; see the notes after them."], "definitions": "A level is the Fermi level at which two relaxed charges are equal in energy, whatever barrier lies between them. A vertical level keeps the atoms of its first charge, and has no attraction between electron and hole. Each method's edges are its own highest filled and lowest empty levels of the same cell with nothing added. They can be tail states, and they and the film's own traps can lie on the miscoordinated atoms that a fast quench leaves. U is the level at which a charge gains an electron less that at which it loses one. It is given only at sites where every carrier is on or beside the defect, so its mean needn't be the difference of the mean levels. A carrier counts as spread if under about half of it lies in a sphere of 15 atoms' volume. So small a cell can't hold a shallow, hydrogen-like state. A state with no unpaired electron is spin-restricted. Each method has its own state of each charge, which is the lowest that it found, except that one with a spread carrier has to be 0.7 eV lower to count, and one with a carrier trapped elsewhere 0.5 eV. Charges that weren't tried can be lower, as the film itself can trap further carriers. A bond is any contact within 0.45 Å of the covalent radii's sum that no third atom bridges at over 80°. Formation energies have the Fermi level at the method's own valence edge, and exchange atoms with H₂ molecules. They leave out what the glass itself gained, where undoing the defect shows a gain. An atom's spin or share is that in its Voronoi cell.", "charges_tried": ["+1", "0", "−1"], "site": "6 of 6", "place_angstrom": [1.8, 10.62, 7.44], "the_host_cells_atoms_by_number_of_bonds_in_r2scan": {"N": {"2": 1, "3": 19}, "O": {"2": 50}, "Si": {"3": 1, "4": 39}}, "structure_before_relaxing_made_from_the_r2scan_host": {"lattice_angstrom": [[11.639, 0.125, -0.219], [0.125, 11.409, -0.137], [-0.219, -0.137, 11.221]], "positions_angstrom": {"N1": [8.12, 10.41, 4.03], "N2": [9.36, 0.56, 6.52], "N3": [5.11, 6.68, 9.82], "N4": [4.92, 9.62, 1.82], "N5": [10.39, 4.58, 4.05], "N6": [7.69, 3.04, 0.42], "N7": [8.94, 5.2, 1.93], "N8": [-0.1, 7.8, 9.24], "N9": [3.77, 2.01, 8.81], "N10": [6.03, 2.82, 7.15], "N11": [2.62, 10.43, 1.35], "N12": [6.72, 1.04, 2.52], "N13": [0.15, 7.5, 0.45], "N14": [10.82, 1.34, 8.37], "N15": [5.14, 2.8, 1.83], "N16": [5.77, 8.65, 4.25], "N17": [9.09, 8.79, 10.3], "N18": [6.52, 9.17, 8.76], "N19": [7.24, 10.09, 6.27], "N20": [10.32, 3.21, 6.05], "O21": [1.63, 0.79, 9.92], "O22": [9.0, 10.52, 8.47], "O23": [10.14, 2.74, 1.54], "O24": [1.78, 6.83, 2.58], "O25": [3.99, 0.15, 11.02], "O26": [11.39, 1.98, 3.76], "O27": [6.8, 8.66, 0.02], "O28": [10.94, 6.97, 2.81], "O29": [6.47, 1.94, 9.36], "O30": [1.51, 8.33, 7.02], "O31": [6.81, 4.61, 9.1], "O32": [7.72, 3.83, 5.15], "O33": [6.71, 7.11, 2.31], "O34": [9.65, 4.24, 10.77], "O35": [1.25, 3.5, 5.06], "O36": [3.26, 4.7, 9.05], "O37": [4.26, 7.05, 2.67], "O38": [3.21, 3.71, 6.64], "O39": [8.88, 7.87, 1.41], "O40": [0.13, 2.66, 10.81], "O41": [3.54, 6.96, 7.78], "O42": [3.2, 2.75, 0.05], "O43": [8.24, 10.43, 1.23], "O44": [1.72, 5.82, 6.23], "O45": [9.09, 5.71, 6.29], "O46": [4.17, 9.08, 10.32], "O47": [1.31, 2.94, 8.44], "O48": [11.62, 4.85, 1.42], "O49": [5.34, 0.11, 7.84], "O50": [7.44, 6.06, 0.03], "O51": [4.67, 9.39, 6.62], "O52": [8.29, 7.85, 5.11], "O53": [3.16, 5.06, 4.18], "O54": [0.12, 10.09, -0.1], "O55": [5.31, 2.63, 4.48], "O56": [4.01, 0.62, 3.23], "O57": [0.45, 9.22, 2.4], "O58": [0.14, 0.42, 1.9], "O59": [3.25, 4.86, 1.61], "O60": [8.62, 7.87, 7.78], "O61": [3.39, 7.6, 5.29], "O62": [9.38, 0.69, 2.84], "O63": [10.71, 7.83, 6.32], "O64": [7.2, 1.27, 5.3], "O65": [5.22, 4.52, -0.13], "O66": [11.38, 10.12, 7.49], "O67": [0.38, 5.12, 10.25], "O68": [3.37, 9.87, 4.19], "O69": [2.34, 6.84, 10.17], "O70": [8.63, 2.96, 8.0], "Si71": [11.46, 4.39, -0.17], "Si72": [0.51, 1.89, 9.44], "Si73": [4.17, 3.78, 0.84], "Si74": [3.1, 5.95, 2.8], "Si75": [10.68, 1.49, 2.4], "Si76": [2.38, 4.53, 5.5], "Si77": [6.56, 2.73, 5.54], "Si78": [10.83, 8.68, 10.42], "Si79": [4.06, 10.2, 0.36], "Si80": [3.13, 1.33, 10.28], "Si81": [7.97, 6.51, 1.48], "Si82": [9.78, 2.12, 7.2], "Si83": [5.96, 10.03, 7.37], "Si84": [7.32, 9.12, 4.83], "Si85": [7.12, 3.17, 8.47], "Si86": [9.25, 4.4, 5.37], "Si87": [10.52, 5.41, 2.57], "Si88": [3.54, 6.28, 9.24], "Si89": [11.34, 3.29, 4.67], "Si90": [5.46, 8.11, 2.62], "Si91": [0.43, 7.6, 2.13], "Si92": [8.14, 11.36, 5.52], "Si93": [6.05, 5.34, 10.33], "Si94": [9.06, 3.79, 0.85], "Si95": [4.32, 8.9, 5.12], "Si96": [8.29, 9.09, 8.79], "Si97": [2.52, 7.18, 6.57], "Si98": [2.87, 3.36, 8.21], "Si99": [8.32, 9.03, 0.45], "Si100": [0.73, 6.69, 10.3], "Si101": [0.03, 8.41, 7.64], "Si102": [8.13, 11.3, 2.59], "Si103": [9.18, 7.32, 6.36], "Si104": [0.88, 10.41, 1.33], "Si105": [5.59, 8.34, 9.97], "Si106": [10.26, 11.23, 7.73], "Si107": [6.69, 2.3, 1.39], "Si108": [5.2, 1.7, 3.16], "Si109": [5.31, 1.65, 8.22], "Si110": [3.7, 10.49, 2.74], "H111": [1.8, 10.62, 7.44]}}, "gap_in_hse06_ev": 5.7, "gap_in_r2scan_ev": 4.69, "levels": [{"charges": "+1/0", "above_valence_edge_in_hse06_ev": 4.24, "below_conduction_edge_in_hse06_ev": 1.46, "above_valence_edge_in_r2scan_ev": 3.34}, {"charges": "0/−1", "above_valence_edge_in_hse06_ev": 2.3, "below_conduction_edge_in_hse06_ev": 3.4, "above_valence_edge_in_r2scan_ev": 1.62}, {"charges": "+1/−1", "above_valence_edge_in_hse06_ev": 3.27, "below_conduction_edge_in_hse06_ev": 2.43, "above_valence_edge_in_r2scan_ev": 2.48}], "u_by_charge_in_hse06_ev": {"0": -1.94}, "states_in_hse06": [{"charge": "+1", "unpaired_electrons": 0, "carriers": "on or beside the defect", "lowest_of_the_charges_tried_at_fermi_levels": "below 3.27 eV", "formation_energy_in_hse06_ev": -1.97, "formation_energy_in_r2scan_ev": -1.22, "correction_included_in_hse06_ev": 0.38, "bonds_of_the_added_H": "N at 1.03 Å", "other_minima": [{"uncorrected_energy_over_this_in_hse06_ev": 0.34, "unpaired_electrons": 0}], "unpaired_electrons_tried_in_either_method": [0], "starts": {"HSE06": 2, "r²SCAN": 26}, "largest_force_ev_per_angstrom": 0.025, "relaxed_positions_of_atoms_that_moved_over_0.15_angstrom": {"N9": [3.64, 1.87, 8.64], "O29": [6.32, 2.04, 9.38], "O42": [3.3, 2.8, -0.08], "H111": [3.28, 12.6, 7.91]}}, {"charge": "0", "unpaired_electrons": 1, "carriers": "on or beside the defect", "formation_energy_in_hse06_ev": 2.27, "formation_energy_in_r2scan_ev": 2.12, "bonds_of_the_added_H": "none", "atoms_with_most_spin": [{"atom": "H111", "spin": 0.96}], "unpaired_electrons_tried_in_either_method": [1], "starts": {"HSE06": 2, "r²SCAN": 32}, "largest_force_ev_per_angstrom": 0.036, "relaxed_positions_of_atoms_that_moved_over_0.15_angstrom": {"H111": [1.94, 11.84, 6.18]}}, {"charge": "−1", "unpaired_electrons": 0, "lowest_of_the_charges_tried_at_fermi_levels": "above 3.27 eV", "formation_energy_in_hse06_ev": 4.57, "formation_energy_in_r2scan_ev": 3.75, "correction_included_in_hse06_ev": 0.35, "bonds_of_the_added_H": "Si at 1.46 Å", "other_minima": [{"uncorrected_energy_over_this_in_hse06_ev": 0.44, "unpaired_electrons": 0}], "unpaired_electrons_tried_in_either_method": [0], "starts": {"HSE06": 2, "r²SCAN": 21}, "largest_force_ev_per_angstrom": 0.014, "relaxed_positions_of_atoms_that_moved_over_0.15_angstrom": {"N1": [7.99, 10.58, 4.15], "N5": [10.59, 4.59, 3.97], "N10": [6.26, 3.92, 6.69], "N18": [6.55, 8.99, 8.77], "N19": [7.06, 10.28, 6.36], "O22": [9.04, 10.4, 8.37], "O29": [6.42, 2.08, 8.66], "O32": [7.96, 3.8, 4.59], "O33": [6.83, 7.21, 2.49], "O42": [3.07, 2.71, 0.12], "O43": [8.18, 10.29, 1.37], "O45": [9.09, 5.76, 6.05], "O49": [5.2, -0.14, 8.48], "O50": [7.2, 5.94, 0.26], "O52": [8.24, 8.04, 5.21], "O55": [5.38, 2.82, 4.3], "O64": [7.07, 1.52, 5.48], "O65": [5.12, 4.39, -0.24], "O66": [11.39, 10.2, 7.36], "O67": [0.27, 5.2, 10.13], "O70": [8.63, 3.11, 7.91], "Si77": [6.64, 3.11, 5.34], "Si83": [5.87, 10.0, 7.54], "Si84": [7.23, 9.28, 4.95], "Si85": [7.03, 3.49, 8.06], "Si86": [9.34, 4.42, 5.17], "Si92": [7.96, 11.56, 5.61], "Si109": [5.07, 1.42, 8.08], "H111": [4.96, 12.91, 6.51]}}], "notes_on_the_results": {"warnings": ["HSE06 often shares a hole between two O in silica, as at five of our six sites of Al there, where spin resonance finds it on one."]}}